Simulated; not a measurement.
{"step": "CCHCHCHC* → CHCHCHC* + C*", "covered_by": "Si*, 14 in the cell, or 14.4 a nm²", "face": "CsCl-type RuSi(110)", "about": "Part of a network of reactions for the thermal atomic layer deposition of RuSi on itself. The slab was cut from the crystal at rev-vdW-DF2's lattice (a = 2.931 Å), and is 6.3 Å thick, with its lowest 50% of atoms held and Ru and Si outermost. In rev-vdW-DF2 it had the lowest surface energy of 8 endings of 5 low-index faces that aren't polar, each in its smallest cell, at chemical potentials midway between those of the film's equilibria with its two neighbouring solids. In rev-vdW-DF2's tests of this slab with Cl, CO and an adatom, a finer k-mesh than the energies' moved an energy of adsorption by up to 0.03 eV (1.5%), a wider cell (where the site was the same) by 0.02 eV (1.1%), and more held layers by 0.04 eV (2.2%), where the percentages are of those energies' mean size. The film is taken to be this form of the crystal, though it may grow in another, or be amorphous.", "method": "Plane-wave PAW DFT in our DFT code. rev-vdW-DF2 made the structures and vibrations, from starts that learned potentials proposed, and r²SCAN+rVV10, optB88-vdW and RPBE are single points on those structures. optB88-vdW is close kin to rev-vdW-DF2, so their agreement shows little. RPBE has no dispersion, so it binds large fragments too weakly, to the slab and to each other. A star marks what is adsorbed. Energies are electronic, with no zero-point energy unless they say so. PET-MAD ran with D3 dispersion. The slab is Ru32Si32, with its lowest 32 atoms held, in a cell of 0.97 nm² by 25 Å, with a dipole correction. Its k-mesh is 2×2 shifted for structures and 3×3 for energies, which are extrapolated from a Gaussian smearing of 0.2 eV. Each energy had a search for lower electronic states. rev-vdW-DF2's also tested for a magnet, and the other methods have spin only where it found one. In a bond or a structure the slab's atoms are marked (s) and the layer's (l), and z is from the slab's highest atom under the layer alone. Atoms count as bonded within 1.22 times the sum of their covalent radii plus 0.1 Å, and hollows of different stacking aren't told apart. Wavenumbers are with the slab held still, so by the reduced mass the stretch of a bond to one of its atoms is too low, by up to about half where that atom is much the lighter. The layer is held still too, so the stretch of a heavy atom's bond to one of its light atoms can be several times too low. The layer serves as the surface. Its atoms stay near their places in the lowest arrangement found in which all touch the slab, and none of the slab's moves by over about 1.8 Å. Each energy is taken against that layer alone. Whatever the equation names is added to the whole layer. Whether such a layer would form, or last at a process's temperature, isn't tested here. Each reactant and product is at its lowest found, in a cell of its own with the whole layer.", "the_layer_alone_in_rev-vdW-DF2": {"copies_by_their_bonds": {"Si to 1 Ru and 1 Si": 10, "Si to 2 Ru and 1 Si": 4}, "contacts_of_bonding_length_between_copies": {"Si–Si": 22}}, "search": "The learned potential PET-MAD began 18 scans and 40 guesses with the bonds half made, and refined the lowest. DFT tried 1 of its lowest paths, and a lower one may exist. Moves between sites are taken to be faster than the step.", "known_errors": ["Against 15 barriers of small molecules on Ru, Rh, Ir and NiAl, derived from measurements (three are those of functionals that match molecular beams, one of them RPBE), the mean absolute error was 0.41 eV (46% of the mean size) in rev-vdW-DF2, 0.50 (55%) in r²SCAN+rVV10, 0.35 (39%) in optB88-vdW and 0.16 (18%) in RPBE. On average rev-vdW-DF2 put the 7 from the gas 0.56 eV (77%) too low, the 5 splittings on the surface 0.29 eV (31%) too low and the 3 recombinations 0.28 eV (22%) too high. In rev-vdW-DF2, 29 differences between them of over 0.2 eV (0.87 on average) were 58% off, and 86% had the right sign. So rev-vdW-DF2 missed our pass mark (0.2 eV and 25%, with differences under 50% off and 85% right in sign). RPBE met it. Trends between faces are barely tested. No measured case had a halogen, a precursor or a large ligand, or was on Mo or a silicide.", "That check is of clean faces. Among spectators only two values were checked, water's binding among O on Ru and CO's barrier to burning among O on Rh (with 0.44 of a layer, against the measured 0.5), and the mean absolute error was 0.18 eV (20% of the mean size) in rev-vdW-DF2, 0.33 (37%) in r²SCAN+rVV10, 0.18 (21%) in optB88-vdW and 0.27 (30%) in RPBE. These are too few for a pass.", "A lower arrangement may exist. A fragment that is no step's reactant has seldom had such a start.", "Of 161 random states and tops on covered faces, a search twice as long from another seed found one lower by over 0.1 eV for 29 (18%), by 1.12 eV at most, and only a higher one for 25. It found one for 1 of the 2 that had none.", "In 14 random cases with no spin in the narrower cells, VASP's r²SCAN+rVV10 gave the saddles' heights over their two ends within 0.008 eV of this program's on average (1.0% of their mean size), and 0.04 eV at worst."], "outcome": "The top is a saddle that was converged on DFT's forces, with a negative curvature along its mode. DFT relaxations from its two sides gave the structures before and after it. Those could stop at 0.05 eV/Å, so either may be a shelf and no true minimum.", "top_above_the_reactants_eV": {"covered": {"rev-vdW-DF2": 1.72, "r²SCAN+rVV10": 1.74, "optB88-vdW": 1.66, "RPBE": 1.82, "range": "0.16 eV, 9% of their mean size (0.08 eV without RPBE)"}, "clean": {"rev-vdW-DF2": 1.66, "r²SCAN+rVV10": 1.72, "optB88-vdW": 1.65, "RPBE": 1.73}}, "top_above_the_products_eV": {"covered": {"rev-vdW-DF2": 0.95, "r²SCAN+rVV10": 0.99, "optB88-vdW": 1.17, "RPBE": 1.15, "range": "0.22 eV, 21% of their mean size (0.22 eV without RPBE)"}, "clean": {"rev-vdW-DF2": 0.9, "r²SCAN+rVV10": 1.12, "optB88-vdW": 0.87, "RPBE": 0.63}}, "reaction_energy_eV": {"covered": {"rev-vdW-DF2": 0.77, "r²SCAN+rVV10": 0.75, "optB88-vdW": 0.49, "RPBE": 0.67, "range": "0.28 eV, 42% of their mean size (0.28 eV without RPBE)", "signs": "agree"}, "clean": {"rev-vdW-DF2": 0.76, "r²SCAN+rVV10": 0.6, "optB88-vdW": 0.78, "RPBE": 1.1}}, "rise_of_the_top_from_the_clean_face_eV": {"rev-vdW-DF2": -0.86, "r²SCAN+rVV10": -0.96, "optB88-vdW": -1.16, "RPBE": -1.18, "range": "0.32 eV, 31% of their mean size (0.30 eV without RPBE)", "signs": "agree"}, "rates": {"about": "By transition-state theory, at kT/h over the highest in free energy of the top and the two sides, with no tunnelling, diffusion or count of equivalent paths. Where two fragments meet, a constant is per site, and is to be multiplied by both coverages. The adsorbate's atoms vibrate harmonically on a rigid slab, with imaginary modes and those under 50 cm⁻¹ raised to that, which understates the entropy of what is loosely bound. They leave out the layer's own vibrations and the entropy of its arrangements.", "°C": [200, 300, 400], "forward": {"rev-vdW-DF2_zero_point_change_to_the_top_eV": -0.08, "rev-vdW-DF2_prefactor_over_the_top_at_300_°C_per_s": "5.8e+12", "log10_rate_constant_per_s": {"rev-vdW-DF2": [-4.7, -1.6, 0.6], "r²SCAN+rVV10": [-4.9, -1.8, 0.4], "optB88-vdW": [-4.1, -1.1, 1.0], "RPBE": [-5.8, -2.5, -0.2], "range": [1.7, 1.4, 1.2], "range_without_RPBE": [0.8, 0.7, 0.6]}}, "backward": {"rev-vdW-DF2_zero_point_change_to_the_top_eV": -0.03, "rev-vdW-DF2_prefactor_over_the_top_at_300_°C_per_s": "2.5e+12", "log10_rate_constant_per_s": {"rev-vdW-DF2": [2.6, 4.3, 5.5], "r²SCAN+rVV10": [2.1, 4.0, 5.2], "optB88-vdW": [0.3, 2.4, 3.9], "RPBE": [0.5, 2.6, 4.0], "range": [2.3, 1.9, 1.6], "range_without_RPBE": [2.3, 1.9, 1.6]}}}, "in_rev-vdW-DF2": {"apart": {"CCHCHCHC*": "C to 3 Si; C to 2 Si", "C*": "C to 4 Si", "CHCHCHC*": "C to 2 Si; C to 1 Si"}, "along_the_path": {"before": {"eV_against_the_top_on_the_structures_mesh": -1.17, "parting_C1–C2_Å": 1.52, "bonded": "C to 3 Si (×2); C to 1 Si"}, "top": {"eV_against_the_top_on_the_structures_mesh": 0.0, "parting_C1–C2_Å": 2.43, "bonded": "C to 3 Si (×2); C to 1 Si"}, "after": {"eV_against_the_top_on_the_structures_mesh": -0.49, "parting_C1–C2_Å": 3.02, "bonded": "C to 4 Si; C to 1 Si; C to 3 Si"}}, "at_the_top": {"bonds_to_the_slab_Å": {"C1–Si(l)": [1.81, 1.82, 1.83], "C2–Si(l)": [1.86], "C8–Si(l)": [1.89, 1.95, 2.01]}, "own_bonds_Å": {"C2–H3": 1.1, "C2–C4": 1.42, "C4–H5": 1.1, "C4–C6": 1.39, "C6–H7": 1.1, "C6–C8": 1.45}, "bader_charge_e": -4.71, "bader_charges_e": {"C1": -2.29, "C2": -0.7, "H3": 0.03, "C4": -0.01, "H5": 0.02, "C6": -0.02, "H7": 0.01, "C8": -1.76}, "work_function_eV": {"the_layer_alone": 4.31, "with_it": 4.02}, "wavenumbers_cm-1": "226i 134 198 275 363 373 519 528 614 642 658 774 798 865 922 976 1139 1228 1273 1398 1435 2994 3005 3025", "structure_Å": "C1 0.00 0.00 2.71; C2 0.15 -1.15 4.85; H3 -0.52 -0.81 5.64; C4 1.52 -1.11 5.20; H5 1.69 -0.96 6.28; C6 2.70 -1.13 4.46; H7 3.62 -1.09 5.06; C8 2.88 -1.07 3.02; Si(l) -0.55 1.68 2.32; Si(l) -0.68 -1.62 3.25; Si(l) 1.42 -0.76 1.85; Si(l) 3.93 -2.50 2.22; Si(l) 3.61 0.60 2.17"}}, "doubts": ["Some of these results are doubtful; see the notes after them."], "notes_on_the_results": {"doubts": ["CCHCHCHC* moves distant atoms of the slab or the layer by up to 0.51 Å, so its energy may include a change of the face itself.", "C* moves distant atoms of the slab or the layer by up to 0.89 Å, so its energy may include a change of the face itself.", "CHCHCHC* moves an atom of the slab or the layer by 1.42 Å, so it doesn't simply lie on the face as that was cut.", "The top moves an atom of the slab or the layer by 1.16 Å, so it doesn't simply lie on the face as that was cut."]}, "run_times": ["a search for a fragment's layers with the learned potential PET-MAD (84 atoms): 1,604 s on 16 vCPUs (AMD EPYC).", "anneals by molecular dynamics, and relaxations with a learned potential, and not DFT (78 atoms): 102 s on one shared H100.", "relaxations with a learned potential, and not DFT (78 atoms): 2 s on one shared H100.", "rev-vdW-DF2 relaxation of a slab in our DFT code, 5 runs (78 atoms): 53 to 91 s each on 16 vCPUs (AMD EPYC, Intel Xeon).", "rev-vdW-DF2 single point on a slab in our DFT code, with a search for lower electronic states, 4 runs (78 to 86 atoms): 32 to 247 s each on 16 vCPUs (AMD EPYC, Intel Xeon).", "a search for a fragment's poses with the learned potential PET-MAD (86 atoms): 654 s on 16 vCPUs (AMD EPYC).", "a search for a step's saddles with the learned potential PET-MAD, 2 runs (86 atoms): 1,519 to 1,811 s each on 16 vCPUs (AMD EPYC).", "rev-vdW-DF2 search for a saddle and its ends in our DFT code, with the learned potential PET-MAD choosing the steps (86 atoms): 331 s on 16 vCPUs (Intel Xeon).", "r²SCAN+rVV10 single point on a slab in our DFT code, with a search for lower electronic states, 2 runs (78 to 86 atoms): 114 to 139 s each on 16 vCPUs (AMD EPYC, Intel Xeon).", "optB88-vdW single point on a slab in our DFT code, with a search for lower electronic states, 2 runs (78 to 86 atoms): 37 to 80 s each on 16 vCPUs (AMD EPYC, Intel Xeon).", "RPBE single point on a slab in our DFT code, with a search for lower electronic states, 2 runs (78 to 86 atoms): 26 to 54 s each on 16 vCPUs (AMD EPYC, Intel Xeon).", "rev-vdW-DF2 force constants of an adsorbate by finite differences in our DFT code, 2 runs (86 atoms): 273 to 610 s each on 16 vCPUs (AMD EPYC, Intel Xeon)."]}